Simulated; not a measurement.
{"formula": "RbK2CuF8", "space_group": "P2/m", "property": "Bader charges", "method": {"name": "r²SCAN, with Bader's analysis of the density", "program": "our DFT code", "known_error": "In our tests on over 100 crystals, our DFT code's and VASP's mean charges of an element differed by 0.01 e in the median, and by about 0.3 e at most, in perchlorates, where our DFT code's match a calculation with all the electrons."}, "notes": ["Sites are numbered by element in the order of the structure's list, and are given only where an element's atoms differ by 0.05 e or more.", "A Bader charge is not an oxidation state: in a salt it's usually smaller, and in an alloy it also counts how the atoms share the space.", "Our own script averages the atoms' charges, and gives any maximum of the density on a bond between two like atoms of a non-metal or metalloid to those atoms.", "The remaining notes are on the crystal's structure and ground state.", "r²SCAN can choose the wrong magnetic order, or give one to a crystal that really has none."], "caution": "The crystal's structure or ground state is in some doubt; see the notes after the results.", "values": {"mean_charges_e": {"Rb": 0.93, "K": 0.91, "Cu": 1.81, "F": -0.57}, "charges_of_unlike_sites_e": {"F1": -0.67, "F2": -0.45, "F3": -0.58}, "mean_basin_volumes_Å3": {"Rb": 26.2, "K": 17.9, "Cu": 6.4, "F": 15.0}}, "structure": {"cell": {"a": 4.782, "b": 5.432, "c": 7.619, "beta": 106.23}, "sites": [["Rb", "1a", 0, 0, 0], ["K", "2n", 0.3873, 0.5, 0.7032], ["Cu", "1c", 0, 0, 0.5], ["F", "2m", 0.3248, 0, 0.718], ["F", "2n", 0.2003, 0.5, 0.9943], ["F", "4o", 0.1597, 0.2337, 0.3956]], "relaxed_in": "r²SCAN", "starting_structure": "a calculated one from the Alexandria database"}, "ground_state": {"method": "r²SCAN", "program": "our DFT code", "energy_above_hull_meV_per_atom": 24, "magnetic_order": "antiferromagnetic"}, "notes_on_the_results": {"notes": ["The remaining notes are on the crystal's structure and ground state.", "The crystal's relaxation began in space group P-1 with 12 atoms in the primitive cell, and ended within 0.03 Å of the higher symmetry of space group P2/m.", "Without a U, the gap in r²SCAN of a compound with moments on an open d shell can be several times too narrow."]}, "run_times": {"this_property": ["Our DFT code, r²SCAN single point with Bader charges (24 atoms, 96 k-points, spin-polarised): 43 s on 16 vCPUs (Intel Xeon)."]}}